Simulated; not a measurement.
{"material": "amorphous SiO₂/largely crystalline HfO₂ with an oxide layer of 50% Ba and 50% Mg", "family": "dipole layers between amorphous silica and largely crystalline hafnia", "design": {"dopant": "Ba", "codopant": "Mg", "share": 50}, "added_cations_1e14_per_cm2": {"Ba": 3.63, "Mg": 3.63}, "method": "Learned potentials made this structure. NEP89 quenched the two films, and PET-MAD relaxed them, and then, with every mass set to 25 u, melted the middle of the stack at 5000 K, held it at 3200 K for 4.5 ps, cooled it to 1400 K in 9 ps and then to 100 K, and relaxed it. r²SCAN at 500 eV (PAW, Γ point, dipole correction) then relaxed it for up to 12 steps, towards 0.12 eV/Å. Atoms tagged 0 stayed where the potentials put them, and those tagged 2 moved as one body. The undoped stacks' and crystalline oxides' values were calculated beforehand in the DFT code, with the same PAW files. A threshold shift is the vacuum step of a blank, which is the same stack with a layer of HfO₂, less this stack's.", "check_against_measurements": "This method missed its check: for six elements, differences between mean shifts were 0.32 V off, where 0.25 was allowed and predicting no change gives 0.44. That supports a large change's direction, and not its size. The other quantities are unchecked. No measured shift was compared for Ba.", "limits": "There is no silicon channel, gate metal or fixed charge, and the layer was put at the interface by hand. The potentials have no explicit long-range electrostatics. PET-MAD's energies favour large dipoles more than r²SCAN's do, so it probably exaggerates differences between layers. The slab's free faces can set its gap. The melt's height is fixed by an assumed volume for each oxide, which the added thickness mostly repeats.", "note": "This is one small glass. Its step scatters from glass to glass by 0.6 to 1.2 V, depending on the layer, so only the mean of many is a prediction. A state's shares are as the DFT code divides it among the atoms, and another division would give other shares.", "zero_of_the_shifts": "The blank only adds HfO₂ to HfO₂, which should shift nothing, yet its vacuum step lies 0.26 ± 0.05 V from that of the stack with no layer, for an unknown cause. So the zero of these shifts is unsure by about that much, and those from the blank were mostly more negative than the measured ones.", "threshold_shift_of_all_cells_V": {"mean": -0.983, "standard_error": 0.074, "cells": 128, "mean_from_the_stack_with_no_layer": -0.718}, "r2SCAN": {"vacuum_step_hafnia_less_silica_eV": -1.272, "slab_gap_eV": 3.71, "highest_filled_state_shares": {"Si": 0.05, "O": 0.93, "Hf": 0.0, "Mg": 0.0, "Ba": 0.02}, "lowest_empty_state_shares": {"Si": 0.0, "O": 0.4, "Hf": 0.6, "Mg": 0.0, "Ba": 0.0}, "threshold_shift_V": -0.56, "largest_force_left_eV_per_angstrom": 0.108, "dopants": {"Ba": {"effective_coordination_number": 4.88, "oxygen_bond_angstrom": 2.672, "share_of_its_oxygens_on_Si": 0.84, "share_of_its_oxygens_on_Hf": 0.37}, "Mg": {"effective_coordination_number": 3.93, "oxygen_bond_angstrom": 1.961, "share_of_its_oxygens_on_Si": 0.43, "share_of_its_oxygens_on_Hf": 0.79}}, "Si_O_Si_bridges": 41, "oxygens_on_one_Si": 14, "O_O_bonds": 0}, "structure_from_the_learned_potentials": {"cell_angstrom": [10.5, 10.5, 29.0], "elements": "Si O O O O Si O Si O O O O O O O O Si O O O O Si Si O Si Si Si Si O O O O O O O O O Si O O O Si Si O O O Si O Si Si Si Si O O Si O O O O O O O Si Si O O Si Si O Si O O Hf O O O Hf O O Hf O Hf Hf Hf O O O Hf Hf Hf O O O O O O O O O O O Hf O Hf Hf O O O Hf Hf O Hf O Hf O O O O O Hf Hf O O O O O Hf O O O O Hf Hf O Hf O O O O O O O Hf Hf O Mg Ba Ba O Mg O Ba Mg O O Mg O O Ba O", "tags": "1111100110011010000000000111011101111111110010011001101101101011000000012121111111212112121212121221222211211111112122222122211122122111222212221111111111111111", "positions_angstrom": [[1.814, 9.43, 11.49], [4.095, 5.781, 10.628], [9.714, 0.7, 11.836], [2.629, 8.084, 10.963], [4.24, 0.108, 10.516], [8.188, 0.898, 6.923], [1.486, 5.811, 5.274], [5.517, 1.59, 14.101], [0.333, 8.89, 12.015], [5.612, 6.841, 7.271], [10.018, 4.666, 8.533], [5.908, 3.936, 11.348], [9.785, 5.643, 12.714], [2.063, 1.444, 7.894], [8.939, 9.178, 10.287], [3.98, 1.221, 5.945], [5.26, 0.381, 6.516], [0.76, 6.857, 7.589], [5.217, 0.581, 8.117], [10.128, 4.132, 6.027], [8.543, 2.496, 7.25], [6.962, 6.324, 8.069], [1.515, 7.2, 6.183], [6.756, 0.891, 6.111], [4.861, 9.972, 9.225], [2.634, 6.443, 10.969], [9.654, 2.018, 10.923], [9.713, 4.086, 16.014], [9.312, 0.175, 5.949], [4.178, 2.549, 13.924], [6.367, 6.567, 11.824], [2.222, 6.033, 12.474], [3.102, 7.544, 6.397], [2.504, 10.305, 12.638], [6.299, 1.739, 12.674], [6.34, 1.928, 15.458], [6.301, 9.36, 9.794], [9.672, 4.122, 12.984], [1.559, 10.407, 10.133], [10.426, 1.745, 9.488], [6.433, 5.52, 9.359], [7.094, 2.987, 11.935], [1.259, 4.335, 5.988], [4.125, 8.691, 8.532], [1.607, 5.785, 9.859], [7.865, 5.227, 7.204], [2.407, 1.551, 6.264], [8.254, 9.214, 12.837], [2.624, 6.411, 14.034], [0.943, 5.465, 8.41], [9.067, 4.085, 7.282], [7.788, 9.147, 9.195], [2.744, 4.472, 18.323], [0.387, 9.993, 7.813], [9.365, 9.607, 11.79], [8.096, 3.614, 13.04], [1.448, 0.438, 5.568], [8.085, 2.452, 10.731], [5.242, 0.015, 14.45], [7.754, 7.709, 8.502], [10.423, 3.147, 11.842], [8.077, 10.421, 8.268], [5.732, 5.533, 10.845], [4.07, 3.847, 15.068], [0.643, 8.482, 5.631], [5.111, 9.277, 6.192], [0.287, 9.986, 6.19], [4.492, 8.036, 7.075], [2.027, 2.975, 5.53], [0.948, 0.635, 8.814], [1.867, 4.512, 7.491], [2.919, 4.876, 14.6], [8.365, 9.667, 22.187], [2.512, 1.046, 18.172], [4.484, 9.66, 23.674], [7.939, 2.593, 20.072], [1.196, 0.901, 19.69], [3.53, 2.914, 16.309], [7.79, 7.861, 18.221], [3.933, 2.767, 18.344], [5.422, 9.507, 19.486], [6.579, 7.894, 19.845], [0.53, 0.905, 23.284], [3.695, 9.798, 18.082], [7.25, 0.918, 21.904], [0.183, 3.648, 17.252], [10.41, 8.02, 17.75], [5.782, 0.913, 23.298], [9.055, 6.281, 18.252], [3.122, 6.151, 22.193], [0.214, 9.593, 19.731], [1.675, 9.653, 23.712], [7.978, 6.191, 20.135], [4.484, 6.154, 23.675], [5.496, 6.268, 19.461], [1.676, 6.15, 23.712], [8.241, 9.743, 16.368], [6.929, 6.166, 23.726], [1.679, 2.652, 23.711], [2.589, 6.195, 20.206], [4.534, 4.41, 21.71], [0.532, 7.903, 23.289], [4.53, 0.908, 21.712], [0.531, 4.403, 23.288], [6.473, 0.116, 16.455], [2.722, 7.779, 18.148], [4.487, 2.662, 23.667], [8.061, 4.466, 18.326], [9.116, 2.55, 18.333], [1.34, 7.882, 19.663], [5.086, 0.968, 17.954], [6.381, 0.889, 19.766], [8.52, 3.008, 16.319], [1.425, 4.391, 19.759], [9.777, 0.917, 21.7], [2.7, 2.646, 20.122], [9.782, 7.912, 21.705], [4.534, 7.902, 21.715], [9.734, 9.666, 23.658], [5.781, 4.413, 23.3], [8.367, 6.166, 22.193], [5.473, 4.089, 17.951], [7.252, 7.914, 21.908], [6.93, 2.664, 23.72], [6.927, 9.664, 23.717], [7.958, 9.702, 20.066], [6.529, 4.412, 19.663], [7.613, 0.947, 18.127], [2.003, 0.903, 21.896], [9.736, 6.161, 23.666], [2.527, 9.671, 16.306], [8.365, 2.667, 22.189], [3.12, 9.654, 22.195], [10.26, 0.844, 18.002], [9.088, 9.633, 18.244], [0.217, 6.041, 19.364], [9.779, 4.415, 21.704], [2.008, 7.902, 21.903], [7.252, 4.42, 21.909], [2.004, 4.402, 21.898], [0.192, 2.733, 19.689], [9.738, 2.663, 23.66], [5.783, 7.91, 23.302], [3.12, 2.654, 22.19], [9.237, 5.631, 16.266], [1.532, 7.99, 16.548], [1.423, 1.486, 15.701], [9.361, 7.43, 14.241], [5.47, 4.552, 15.178], [3.777, 6.099, 18.596], [5.422, 2.64, 19.917], [5.607, 8.82, 12.299], [6.676, 3.73, 16.367], [5.13, 9.149, 16.727], [2.698, 9.65, 20.009], [3.93, 9.125, 15.065], [10.29, 3.736, 14.516], [3.832, 7.486, 14.087], [3.149, 2.072, 11.44], [1.402, 7.008, 14.928]]}, "structure_after_r2SCAN": {"cell_angstrom": [10.5, 10.5, 29.0], "elements": "Si O O O O Si O Si O O O O O O O O Si O O O O Si Si O Si Si Si Si O O O O O O O O O Si O O O Si Si O O O Si O Si Si Si Si O O Si O O O O O O O Si Si O O Si Si O Si O O Hf O O O Hf O O Hf O Hf Hf Hf O O O Hf Hf Hf O O O O O O O O O O O Hf O Hf Hf O O O Hf Hf O Hf O Hf O O O O O Hf Hf O O O O O Hf O O O O Hf Hf O Hf O O O O O O O Hf Hf O Mg Ba Ba O Mg O Ba Mg O O Mg O O Ba O", "tags": "1111100110011010000000000111011101111111110010011001101101101011000000012121111111212112121212121221222211211111112122222122211122122111222212221111111111111111", "positions_angstrom": [[1.75, 9.444, 11.526], [4.162, 5.928, 10.654], [9.587, 0.707, 11.759], [2.553, 8.083, 11.022], [4.213, 0.079, 10.513], [8.188, 0.898, 6.923], [1.486, 5.811, 5.274], [5.482, 1.419, 13.901], [0.268, 8.934, 12.067], [5.612, 6.841, 7.271], [10.018, 4.666, 8.533], [5.835, 3.878, 11.269], [9.716, 5.579, 12.585], [2.063, 1.444, 7.894], [8.944, 9.133, 10.272], [3.98, 1.221, 5.945], [5.26, 0.381, 6.516], [0.76, 6.857, 7.589], [5.217, 0.581, 8.117], [10.128, 4.132, 6.027], [8.543, 2.496, 7.25], [6.962, 6.324, 8.069], [1.515, 7.2, 6.183], [6.756, 0.891, 6.111], [4.861, 9.972, 9.225], [2.635, 6.446, 10.956], [9.575, 1.998, 10.808], [9.727, 3.903, 15.849], [9.312, 0.175, 5.949], [4.152, 2.393, 13.74], [6.508, 6.424, 11.866], [2.175, 5.86, 12.376], [3.102, 7.544, 6.397], [2.436, 10.325, 12.672], [6.273, 1.628, 12.49], [6.349, 1.727, 15.235], [6.302, 9.362, 9.788], [9.629, 4.059, 12.848], [1.522, 10.424, 10.16], [10.375, 1.722, 9.403], [6.434, 5.518, 9.354], [7.041, 2.917, 11.809], [1.259, 4.335, 5.988], [4.125, 8.691, 8.532], [1.666, 5.778, 9.817], [7.865, 5.227, 7.204], [2.407, 1.551, 6.264], [8.159, 9.204, 12.797], [2.54, 6.223, 13.939], [0.943, 5.465, 8.41], [9.067, 4.085, 7.282], [7.789, 9.146, 9.187], [2.783, 4.259, 18.134], [0.387, 9.993, 7.813], [9.293, 9.605, 11.779], [8.057, 3.514, 12.918], [1.448, 0.438, 5.568], [8.018, 2.442, 10.571], [5.179, -0.146, 14.245], [7.754, 7.709, 8.502], [10.377, 3.119, 11.687], [8.077, 10.421, 8.268], [5.767, 5.502, 10.848], [4.045, 3.669, 14.905], [0.643, 8.482, 5.631], [5.111, 9.277, 6.192], [0.287, 9.986, 6.19], [4.492, 8.036, 7.075], [2.027, 2.975, 5.53], [0.948, 0.635, 8.814], [1.867, 4.512, 7.491], [2.867, 4.695, 14.5], [8.256, 9.432, 21.989], [2.492, 0.842, 17.979], [4.375, 9.426, 23.476], [7.877, 2.331, 19.867], [1.15, 0.68, 19.482], [3.536, 2.697, 16.124], [7.74, 7.636, 18.027], [3.923, 2.531, 18.152], [5.358, 9.263, 19.279], [6.518, 7.652, 19.631], [0.421, 0.671, 23.086], [3.645, 9.589, 17.886], [7.141, 0.684, 21.706], [0.204, 3.452, 17.07], [10.352, 7.81, 17.586], [5.673, 0.678, 23.1], [9.021, 6.072, 18.081], [3.013, 5.917, 21.995], [0.148, 9.376, 19.562], [1.566, 9.419, 23.514], [7.91, 5.978, 19.942], [4.375, 5.92, 23.477], [5.457, 6.012, 19.211], [1.568, 5.916, 23.514], [8.18, 9.502, 16.171], [6.82, 5.932, 23.528], [1.57, 2.417, 23.513], [2.531, 5.976, 20.004], [4.425, 4.176, 21.512], [0.423, 7.669, 23.091], [4.421, 0.674, 21.514], [0.422, 4.169, 23.09], [6.43, -0.087, 16.245], [2.662, 7.584, 17.958], [4.378, 2.428, 23.469], [8.114, 4.23, 18.196], [9.088, 2.32, 18.142], [1.272, 7.672, 19.478], [5.061, 0.741, 17.755], [6.332, 0.661, 19.565], [8.54, 2.804, 16.132], [1.406, 4.16, 19.527], [9.668, 0.683, 21.502], [2.643, 2.424, 19.921], [9.673, 7.677, 21.507], [4.426, 7.668, 21.517], [9.626, 9.432, 23.46], [5.672, 4.179, 23.102], [8.258, 5.932, 21.995], [5.565, 3.743, 17.723], [7.143, 7.68, 21.71], [6.821, 2.43, 23.522], [6.818, 9.43, 23.519], [7.88, 9.474, 19.872], [6.51, 4.158, 19.444], [7.579, 0.711, 17.922], [1.894, 0.669, 21.698], [9.627, 5.927, 23.468], [2.453, 9.479, 16.132], [8.256, 2.433, 21.991], [3.011, 9.42, 21.997], [10.231, 0.609, 17.804], [9.022, 9.418, 18.058], [0.181, 5.814, 19.177], [9.67, 4.18, 21.506], [1.899, 7.667, 21.705], [7.143, 4.186, 21.711], [1.895, 4.168, 21.7], [0.147, 2.511, 19.493], [9.629, 2.428, 23.462], [5.674, 7.676, 23.104], [3.011, 2.42, 21.992], [9.189, 5.424, 16.108], [1.458, 7.806, 16.374], [1.405, 1.264, 15.479], [9.176, 7.303, 14.142], [5.447, 4.375, 14.978], [3.708, 5.939, 18.409], [5.364, 2.41, 19.759], [5.539, 8.625, 12.198], [6.689, 3.515, 16.1], [5.075, 8.959, 16.502], [2.633, 9.43, 19.811], [3.837, 8.989, 14.873], [10.281, 3.609, 14.336], [3.743, 7.303, 13.981], [3.105, 2.092, 11.298], [1.287, 6.795, 14.79]]}, "run_times": ["melt and quench of 2 cells with the learned potential PET-MAD, 64 runs (160 atoms): 2,010 to 4,848 s each on 4 vCPUs (AMD EPYC, Intel Xeon).", "r²SCAN relaxation, 128 runs (160 atoms): 110 to 1,041 s each on 16 vCPUs (AMD EPYC, Intel Xeon).", "HSE06 single point, 4 runs (160 atoms): 398 to 559 s each on 16 vCPUs (AMD EPYC)."]}